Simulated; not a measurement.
{"formula": "Ba8V7O22", "space_group": "C2/m", "property": "relaxed structure and formation energy", "method": {"name": "r²SCAN+U (U = 1 eV on V)", "program": "dft", "known_error": "On oxides and halides with a U in our tests, it missed measured formation enthalpies by 0.03 eV per atom and volumes by 1% on average. Its competing phases and elements may have used one too. Put on one zero, their energies agreed within 0.13 meV per atom in nine of ten, but about one magnetic run in fifty ended in another state."}, "notes": ["A learned potential took the relaxation's first steps, and DFT finished it. No distortion of lower symmetry was looked for, except any that an order of spins or orbitals brings, so the crystal may be unstable against one.", "The hull is built from a list of measured and predicted phases of these elements, in the same method. Most of those were relaxed by a learned potential and then loosely by DFT, which in a few left the potential's cell as it was.", "The energies of the metals with a U, and of O₂, F₂ and Cl₂, each have a shift that is fitted to measured formation enthalpies.", "A label such as Ba1 counts that element's sites, in the structure's order.", "The formation energy is relative to bcc Ba, V's fitted energy and O₂'s fitted energy.", "In our tests on oxides, the gap in r²SCAN with a U missed measured ones by 0.5 eV on average, and was about as often too wide as too narrow.", "r²SCAN+U can choose the wrong magnetic order, or give one to a crystal that really has none.", "With a U, an order of the d orbitals can distort a crystal far more than it really does."], "caution": "Some of these results are doubtful; see the notes after them.", "structure": {"cell": {"a": 10.033, "b": 5.775, "c": 19.443, "beta": 100.34}, "sites": [["Ba", "4i", 0.1198, 0, 0.3157], ["Ba", "4i", 0.1808, 0, 0.5435], ["Ba", "4i", 0.3171, 0, 0.9526], ["Ba", "4i", 0.391, 0, 0.1674], ["V", "2a", 0, 0, 0], ["V", "4i", 0.046, 0, 0.1339], ["V", "4i", 0.2549, 0, 0.7679], ["V", "4i", 0.4626, 0, 0.3963], ["O", "4i", 0.0992, 0, 0.7998], ["O", "4i", 0.1713, 0, 0.0615], ["O", "4i", 0.2558, 0, 0.68], ["O", "4i", 0.3174, 0, 0.4317], ["O", "4i", 0.4113, 0, 0.3083], ["O", "8j", 0.0532, 0.2258, 0.934], ["O", "8j", 0.0545, 0.2561, 0.4241], ["O", "8j", 0.1495, 0.2509, 0.1921]], "relaxed_in": "r²SCAN+U (U = 1 eV on V)", "before_relaxation": {"source": "a measured one from the Crystallography Open Database", "space_group": "R-3m", "cell": {"a": 5.784, "c": 57.074}, "sites": [["Ba", "6c", 0, 0, 0.1047], ["Ba", "6c", 0, 0, 0.1812], ["Ba", "6c", 0, 0, 0.3172], ["Ba", "6c", 0, 0, 0.3891], ["V", "3a", 0, 0, 0], ["V", "6c", 0, 0, 0.0435], ["V", "6c", 0, 0, 0.2565], ["V", "6c", 0, 0, 0.4653], ["O", "6c", 0, 0, 0.2272], ["O", "6c", 0, 0, 0.4356], ["O", "18h", 0.1527, 0.8473, 0.021], ["O", "18h", 0.1619, 0.8381, 0.5247], ["O", "18h", 0.1658, 0.8342, 0.7308]]}}, "values": {"formation_energy_eV_per_atom": -2.96, "energy_above_hull_meV_per_atom": 0, "band_gap_eV": 0.57, "gap_is_direct": true, "least_direct_gap_eV": 0.57, "density_g_per_cm3": 5.42, "volume_Å3_per_atom": 14.98, "magnetic_order": "ferromagnetic", "kind_of_order_is_decided_in_this_method": false, "net_moment_μB_per_formula_unit": 7.0, "dimensions_of_bonding": 3, "is_polar": false, "nearest_neighbours_Å": {"V–O": 1.7, "Ba–O": 2.62}, "neighbours": {"Ba1": "11 O (9 at 2.72 to 3.14 and 2 at 3.55 Å) and 2 V at 3.48 and 3.51 Å [1 more O at 3.78 Å]", "Ba2": "10 O at 2.62 to 2.97 Å", "Ba3": "12 O at 2.78 to 3.36 Å [BaO₁₂ anticuboctahedron]", "Ba4": "10 O at 2.67 to 2.96 Å", "V1": "6 O (2 at 1.91 and 4 at 1.97 Å) [VO₆ octahedron, angles 83 to 97°]", "V2": "6 O at 1.99 to 2.11 Å [VO₆ octahedron, angles 81 to 95°]", "V3": "4 O (1 at 1.71, 1 at 1.78 and 2 at 1.82 Å) [VO₄ tetrahedron, angles 104 to 121°]", "V4": "4 O (1 at 1.70 and 3 at 1.72 Å) [VO₄ tetrahedron]", "O1": "2 V at 1.78 and 2.11 Å (163° apart) and 4 Ba (1 at 2.85, 2 at 2.96 and 1 at 3.36 Å)", "O2 and O6": "2 V at 1.91 to 2.05 Å (81° apart) and 4 Ba at 2.67 to 2.93 Å", "O3": "1 V at 1.71 Å and 3 Ba (1 at 2.62 and 2 at 3.14 Å)", "O4 and O7": "1 V at 1.72 Å and 4 Ba at 2.72 to 2.97 Å", "O5": "1 V at 1.70 Å and 4 Ba (1 at 2.71, 1 at 2.95 and 2 at 3.55 Å)", "O8": "2 V at 1.82 and 2.01 Å (171° apart) and 4 Ba at 2.87 to 3.23 Å"}, "shortest_distances_of_other_pairs_Å": {"V–V": 2.56, "Ba–V": 3.4, "Ba–Ba": 3.72}, "lowest_mixture_of_other_formulas": [{"formula": "Ba3V2O8", "space_group": "R-3m", "share_of_atoms": 0.931, "formation_energy_eV_per_atom": -3.077, "structure_is_from": "the Materials Project"}, {"formula": "BaV10O15", "space_group": "Cmce", "share_of_atoms": 0.038, "formation_energy_eV_per_atom": -2.559, "structure_is_from": "the Materials Project"}, {"formula": "V", "share_of_atoms": 0.031}], "energy_above_that_mixture_meV_per_atom": 0}, "measured": ["The calculation began from the structure of COD 1544390 (Liu and Greedan, Journal of Solid State Chemistry 108, 371, 1994).", "Measured on Ba8V7O22 (R-3m): volume 14.90 Å³/atom (diffraction)."], "notes_on_the_results": {"notes": ["The crystal's relaxation began in space group R-3m with 37 atoms in the primitive cell, and didn't keep that symmetry.", "Through its 10 to 12 O, each Ba shares faces with 6 to 7 Ba and 0 to 7 V, edges with 0 to 3 Ba and 0 to 5 V, and corners with 6 to 9 Ba and 1 to 4 V. Through its 4 to 6 O, each V shares faces with 0 to 7 Ba and 0 to 2 V, edges with 0 to 6 Ba, and corners with 2 to 6 Ba and 0 to 3 V (V–O–V 163 to 171°).", "Another structure of this formula, a measured one (COD 1544390) in space group R-3m, lies 1 meV per atom above the crystal, which counts as a tie, and has nearly the same volume.", "The lowest calculated mixture of competing phases rests on the fitted energy of V, with which that metal's compounds are usually off by 0.1 eV for each of its atoms, and seldom by over 0.3. Alloys and other metal-rich compounds of V are left out in r²SCAN+U, and one of them might lower the mixture.", "The magnetic order is undecided, since the lowest states are too close to rank with confidence.", "The gap depends on the order: in r²SCAN+U and on the same k-points, another state, with opposed spins and no net moment, has a gap that is 0.06 eV wider.", "Occupations of the d shells' natural orbitals, out of 1 for each spin, with U = 1 eV on V: V1, majority 0.97, 0.36, 0.34, 0.33, 0.23 and minority 0.30, 0.29, 0.17, 0.16, 0.12; V2, majority 0.95, 0.88, 0.33, 0.28, 0.23 and minority 0.23, 0.20, 0.11, 0.09, 0.08; V3, majority 0.89, 0.34, 0.33, 0.32, 0.27 and minority 0.30, 0.28, 0.25, 0.21, 0.16; V4, 0.36 × 2, 0.35, 0.30, 0.29 in both spins.", "The electrons with a U may settle in several states, and this is the lowest that a search found in this cell. The orbitals with a U have less symmetry than the starting structure, and the atoms were free to follow.", "The band gap is direct, at a point near k = (0.05, 0.51, −0.51). Both edges of the gap belong to the majority spin. The valence bands are as high at the zone-boundary point k = (0.5, 0.5, 0), to within 0.01 eV. Here k is in the reciprocal axes of the conventional cell."]}, "run_times": {"relaxation_and_ground_state": ["The learned potential PET-OMat, first guess at the structure, which DFT may not use (37 atoms): 9 s on 4 vCPUs (Intel Xeon).", "r²SCAN+U single point, 3 runs (37 atoms, 16 k-points, spin-polarised): 1.9 to 3.5 min each on 4 vCPUs, summing to 8.3 min.", "r²SCAN+U single point (37 atoms, 16 k-points, spin-polarised): 2.6 min on 16 vCPUs (AMD EPYC).", "r²SCAN+U search for the lowest filling of the orbitals, 3 runs (spin-polarised, light settings): from 67 s (74 atoms, 4 k-points) to 5.8 min (37 atoms, 16 k-points) on 16 vCPUs (AMD EPYC), summing to 8.6 min.", "r²SCAN+U search for the lowest filling of the orbitals (37 atoms, 9 k-points, spin-polarised, light settings): 6.4 min on 4 vCPUs (Intel Xeon Platinum 8488C).", "r²SCAN+U single point, 4 runs (37 atoms, 16 k-points, spin-polarised): 31 s to 3.1 min each on 4 vCPUs, summing to 6.5 min.", "r²SCAN+U single point, 41 runs: from 11 s (37 atoms, 16 k-points, spin-polarised) to 6.7 min (148 atoms, 16 k-points, spin-polarised, light settings) on 16 vCPUs, summing to 42 min.", "r²SCAN+U single point, with its SCF unconverged (37 atoms, 16 k-points, spin-polarised): 8.6 min on 4 vCPUs (Intel Xeon 6975P-C).", "r²SCAN+U relaxation, 15 runs (spin-polarised): from 42 s (37 atoms, 36 k-points, 8 steps) to 9.8 min (74 atoms, 20 k-points, 15 steps) on 16 vCPUs, summing to 70 min.", "r²SCAN+U relaxation (74 atoms, 20 k-points, spin-polarised, 5 steps): 10 s on one H100 GPU.", "r²SCAN+U single point with band energies, 2 runs (37 atoms, 84 k-points, spin-polarised): 1.8 min (bands at 74 k-points) and 2.4 min (bands at 132 k-points) on 16 vCPUs (AMD EPYC).", "Together these used 36 vCPU-hours and 10 s of an H100."]}}